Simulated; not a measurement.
{"series": "the step H in the O vacancy → the vacancy + H on a nearby anion, in a cell of charge +1, at the O vacancy of bixbyite In₂O₃ in a stack of amorphous Al₂O₃ on bixbyite In₂O₃(001), by its depth at interface 2, bixbyite In₂O₃(001) over amorphous Al₂O₃", "what_changes": "its depth, and with it the local bonds and strain, which differ from site to site", "about": "These values are gathered from the members' own records, and the series may have further members that aren't given here. A pair of members is compared in the methods that have both. The methods disagree on it if two put it in opposite orders, each by more than any stated margin, and it's otherwise too close to tell if one is within that margin. Signs are counted likewise. A percentage is null where the mean size is within the margin. Agreement between methods doesn't show that they're right.", "quantities": [{"quantity": "the barrier from the start, in eV", "methods_and_checks": ["Plane-wave PAW DFT, with waves that fade out about a cutoff of 510 eV and end at 561, the one k-point (¼, ¼, ¼) and 0.01 eV of Gaussian smearing. A learned potential proposed each route, and r²SCAN and HSE06 each relaxed its ends and its elastic band, unless a member's note says otherwise. The other hybrids are single points on HSE06's path, and the other functionals on r²SCAN's. Each member has its own lowest route, so the partner atoms can differ, as well as what the series changes. A route has a start and an end. Each is this route's own local minimum, with the reactants or the products side by side, and their lowest form can lie well under it. Against 10 measured activation energies of H₂'s reaction with dangling bonds and of the H's loss, with zero-point terms, HSE06 was 0.35 eV off on average (16% of their size). That missed our marks, but beat predicting no change between like cases. The others' mean misses were: HISS 0.36 eV (17%), r²SCAN 0.39 eV (18%). At the Si and Ge of a channel, its barriers counted from H₂ in the gas were on average 0.33 eV too low (21%), and its energies to free an H atom 0.48 eV too high (18%). Some of the measured barriers count from H₂ dissolved in the oxide, which could move that first error by 0.1 eV (6%) either way. Those are all in Si, SiGe, SiC or SiO₂, and no other material's, passivant's or step's energy was checked. On amorphous Al₂O₃ on bixbyite In₂O₃(001): The disorder of so small a cell leaves a built-in field of about 0.5 V/nm in the film, in HSE06, which shifts its levels with depth."], "members": [{"member": "at a depth of 0.1 Å (O220, which was bonded to two In and one Al)", "note": "In HSE06 and r²SCAN an atom over 5 Å away moves by over 0.4 Å between the ends, so the energies may include a change in the stack itself.", "HSE06": 1.47, "HISS": 1.67, "r²SCAN": 1.48}, {"member": "at a depth of 2.5 Å (O94, which was bonded to four In)", "note": "In r²SCAN another route's end, with the products placed otherwise, lies 0.78 eV under this one's, so the barrier from there is that much higher. The two paths differ in whether In3–O212 changes, so some of the functionals' spread may come from that.", "HSE06": 1.77, "HISS": 2.07, "r²SCAN": 1.74}, {"member": "at a depth of 4.8 Å (O80, which was bonded to four In)", "HSE06": 1.52, "HISS": 1.65, "r²SCAN": 1.55}, {"member": "at a depth of 7.2 Å (O57, which was bonded to four In)", "note": "In HSE06 and r²SCAN an atom over 5 Å away moves by over 0.4 Å between the ends, so the energies may include a change in the stack itself. In r²SCAN the program warned that an end may lie above its minimum, which would make the barrier from it too low.", "HSE06": 1.51, "HISS": 1.77, "r²SCAN": 1.42}], "agreement": {"margin": 0.05, "all methods": {"on_each_member's_sign": {"agree": 4, "disagree": 0}, "on_each_pair's_order": {"agree": 3, "disagree": 2, "too_close_to_tell": 1}}, "HISS against HSE06": {"on_each_member's_sign": {"agree": 4, "disagree": 0}, "on_each_pair's_order": {"agree": 3, "disagree": 0, "too_close_to_tell": 3}, "mean_difference": 0.222, "mean_absolute_difference_as_percent_of_the_mean_size": 14.2, "mean_absolute_difference_in_changes_between_members_as_percent_of_their_mean_size": 62.6}, "r²SCAN against HSE06": {"on_each_member's_sign": {"agree": 4, "disagree": 0}, "on_each_pair's_order": {"agree": 3, "disagree": 0, "too_close_to_tell": 3}, "mean_difference": -0.02, "mean_absolute_difference_as_percent_of_the_mean_size": 2.6, "mean_absolute_difference_in_changes_between_members_as_percent_of_their_mean_size": 44.0}}}, {"quantity": "the reverse barrier, in eV", "methods_and_checks": ["Plane-wave PAW DFT, with waves that fade out about a cutoff of 510 eV and end at 561, the one k-point (¼, ¼, ¼) and 0.01 eV of Gaussian smearing. A learned potential proposed each route, and r²SCAN and HSE06 each relaxed its ends and its elastic band, unless a member's note says otherwise. The other hybrids are single points on HSE06's path, and the other functionals on r²SCAN's. Each member has its own lowest route, so the partner atoms can differ, as well as what the series changes. A route has a start and an end. Each is this route's own local minimum, with the reactants or the products side by side, and their lowest form can lie well under it. Against 10 measured activation energies of H₂'s reaction with dangling bonds and of the H's loss, with zero-point terms, HSE06 was 0.35 eV off on average (16% of their size). That missed our marks, but beat predicting no change between like cases. The others' mean misses were: HISS 0.36 eV (17%), r²SCAN 0.39 eV (18%). At the Si and Ge of a channel, its barriers counted from H₂ in the gas were on average 0.33 eV too low (21%), and its energies to free an H atom 0.48 eV too high (18%). Some of the measured barriers count from H₂ dissolved in the oxide, which could move that first error by 0.1 eV (6%) either way. Those are all in Si, SiGe, SiC or SiO₂, and no other material's, passivant's or step's energy was checked. On amorphous Al₂O₃ on bixbyite In₂O₃(001): The disorder of so small a cell leaves a built-in field of about 0.5 V/nm in the film, in HSE06, which shifts its levels with depth."], "members": [{"member": "at a depth of 0.1 Å (O220, which was bonded to two In and one Al)", "note": "In HSE06 and r²SCAN an atom over 5 Å away moves by over 0.4 Å between the ends, so the energies may include a change in the stack itself.", "HSE06": 1.98, "HISS": 2.13, "r²SCAN": 1.91}, {"member": "at a depth of 2.5 Å (O94, which was bonded to four In)", "note": "In r²SCAN another route's end, with the products placed otherwise, lies 0.78 eV under this one's, so the barrier from there is that much higher. The two paths differ in whether In3–O212 changes, so some of the functionals' spread may come from that.", "HSE06": 0.77, "HISS": 0.81, "r²SCAN": 0.67}, {"member": "at a depth of 4.8 Å (O80, which was bonded to four In)", "HSE06": 0.96, "HISS": 1.02, "r²SCAN": 0.84}, {"member": "at a depth of 7.2 Å (O57, which was bonded to four In)", "note": "In HSE06 and r²SCAN an atom over 5 Å away moves by over 0.4 Å between the ends, so the energies may include a change in the stack itself. In r²SCAN the program warned that an end may lie above its minimum, which would make the barrier from it too low.", "HSE06": 0.76, "HISS": 0.7, "r²SCAN": 0.67}], "agreement": {"margin": 0.05, "all methods": {"on_each_member's_sign": {"agree": 4, "disagree": 0}, "on_each_pair's_order": {"agree": 5, "disagree": 0, "too_close_to_tell": 1}}, "HISS against HSE06": {"on_each_member's_sign": {"agree": 4, "disagree": 0}, "on_each_pair's_order": {"agree": 5, "disagree": 0, "too_close_to_tell": 1}, "mean_difference": 0.0475, "mean_absolute_difference_as_percent_of_the_mean_size": 6.9, "mean_absolute_difference_in_changes_between_members_as_percent_of_their_mean_size": 16.9}, "r²SCAN against HSE06": {"on_each_member's_sign": {"agree": 4, "disagree": 0}, "on_each_pair's_order": {"agree": 5, "disagree": 0, "too_close_to_tell": 1}, "mean_difference": -0.095, "mean_absolute_difference_as_percent_of_the_mean_size": 8.5, "mean_absolute_difference_in_changes_between_members_as_percent_of_their_mean_size": 4.2}}}, {"quantity": "the reaction energy, in eV", "methods_and_checks": ["Plane-wave PAW DFT, with waves that fade out about a cutoff of 510 eV and end at 561, the one k-point (¼, ¼, ¼) and 0.01 eV of Gaussian smearing. A learned potential proposed each route, and r²SCAN and HSE06 each relaxed its ends and its elastic band, unless a member's note says otherwise. The other hybrids are single points on HSE06's path, and the other functionals on r²SCAN's. Each member has its own lowest route, so the partner atoms can differ, as well as what the series changes. A route has a start and an end. Each is this route's own local minimum, with the reactants or the products side by side, and their lowest form can lie well under it. Against 10 measured activation energies of H₂'s reaction with dangling bonds and of the H's loss, with zero-point terms, HSE06 was 0.35 eV off on average (16% of their size). That missed our marks, but beat predicting no change between like cases. The others' mean misses were: HISS 0.36 eV (17%), r²SCAN 0.39 eV (18%). At the Si and Ge of a channel, its barriers counted from H₂ in the gas were on average 0.33 eV too low (21%), and its energies to free an H atom 0.48 eV too high (18%). Some of the measured barriers count from H₂ dissolved in the oxide, which could move that first error by 0.1 eV (6%) either way. Those are all in Si, SiGe, SiC or SiO₂, and no other material's, passivant's or step's energy was checked. On amorphous Al₂O₃ on bixbyite In₂O₃(001): The disorder of so small a cell leaves a built-in field of about 0.5 V/nm in the film, in HSE06, which shifts its levels with depth."], "members": [{"member": "at a depth of 0.1 Å (O220, which was bonded to two In and one Al)", "note": "In HSE06 and r²SCAN an atom over 5 Å away moves by over 0.4 Å between the ends, so the energies may include a change in the stack itself.", "HSE06": -0.51, "HISS": -0.46, "r²SCAN": -0.43}, {"member": "at a depth of 2.5 Å (O94, which was bonded to four In)", "note": "In r²SCAN another route's end, with the products placed otherwise, lies 0.78 eV under this one's, so the barrier from there is that much higher. The two paths differ in whether In3–O212 changes, so some of the functionals' spread may come from that.", "HSE06": 1.0, "HISS": 1.27, "r²SCAN": 1.07}, {"member": "at a depth of 4.8 Å (O80, which was bonded to four In)", "HSE06": 0.56, "HISS": 0.64, "r²SCAN": 0.71}, {"member": "at a depth of 7.2 Å (O57, which was bonded to four In)", "note": "In HSE06 and r²SCAN an atom over 5 Å away moves by over 0.4 Å between the ends, so the energies may include a change in the stack itself. In r²SCAN the program warned that an end may lie above its minimum, which would make the barrier from it too low.", "HSE06": 0.75, "HISS": 1.06, "r²SCAN": 0.75}], "agreement": {"margin": 0.05, "all methods": {"on_each_member's_sign": {"agree": 4, "disagree": 0}, "on_each_pair's_order": {"agree": 5, "disagree": 0, "too_close_to_tell": 1}}, "HISS against HSE06": {"on_each_member's_sign": {"agree": 4, "disagree": 0}, "on_each_pair's_order": {"agree": 6, "disagree": 0}, "mean_difference": 0.177, "mean_absolute_difference_as_percent_of_the_mean_size": 25.2, "mean_absolute_difference_in_changes_between_members_as_percent_of_their_mean_size": 20.6}, "r²SCAN against HSE06": {"on_each_member's_sign": {"agree": 4, "disagree": 0}, "on_each_pair's_order": {"agree": 5, "disagree": 0, "too_close_to_tell": 1}, "mean_difference": 0.075, "mean_absolute_difference_as_percent_of_the_mean_size": 10.6, "mean_absolute_difference_in_changes_between_members_as_percent_of_their_mean_size": 9.7}}}]}